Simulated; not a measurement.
{"formula": "VRh2Zn", "space_group": "Pmmm", "property": "surface energy and work function", "of": {"face": "(0 1 1)", "termination": "2 Rh, with VZn at 0.14 Å beneath it as cut"}, "method": {"name": "r²SCAN on a slab", "program": "dft", "known_error": "In our r²SCAN tests on four faces of Fe and Ni, work functions were 0.25 to 1.0 eV too low, and Fe's mean surface energy matched measurement; other magnets' are untested."}, "notes": ["The slab was started in the crystal's magnetic order, and no other was tried at the face.", "The surface stress is rough: in our test on one face of a metal, it went from 0.8 to 1.9 N/m with the mesh and the thickness.", "The moments are sizes, for each element's outermost atoms, however deep those lie. Each is within a sphere whose radius is about 0.4 of its atom's shortest bond, so a change in that bond at the face changes the value by that alone.", "The cut breaks 15.8 Rh–Rh (2.87 to 2.95 Å), 15.8 Rh–Zn (2.61 Å), 15.8 V–Rh (2.61 Å) and 4.0 V–V (3.19 Å) bonds per nm², for the two new faces together.", "The slab is bare and stoichiometric. A learned potential (PET-OMat) chose its cut and starting positions, from which r²SCAN relaxed it, with its middle held. A reconstruction may have been missed, and no other thickness was tried.", "The remaining notes are on the crystal's structure and ground state.", "r²SCAN can give a metal moments that are too large, or that the real one lacks, and can choose the wrong order."], "caution": "Some of these results are doubtful; see the notes after them.", "structure": {"cell": {"a": 2.968, "b": 5.89, "c": 6.152}, "sites": [["V", "2m", 0, 0.2292, 0], ["Rh", "2s", 0.5, 0, 0.2611], ["Rh", "2t", 0.5, 0.5, 0.2329], ["Zn", "2n", 0, 0.2653, 0.5]], "relaxed_in": "r²SCAN", "starting_structure": "a calculated one from the Alexandria database", "slab": {"atoms": 48, "thickness_A": 12.8, "surface_cell": {"a": 2.97, "b": 17.03, "gamma": 90.0}}}, "values": {"surface_energy_J_per_m2": 2.13, "work_function_eV": 4.61, "tensile_surface_stress_averaged_over_directions_N_per_m": 1.9, "outer_atoms_move_out_from_slab_middle_A": {"Rh": -0.17}, "moment_within_spheres_of_topmost_atoms_μB": {"V": 1.51}, "their_moment_within_spheres_in_the_crystal_μB": {"V": 1.06}}, "ground_state": {"method": "r²SCAN", "program": "dft", "energy_above_hull_meV_per_atom": 6, "magnetic_order": "antiferromagnetic"}, "notes_on_the_results": {"notes": ["Those differ slightly, which adds to the error of any difference between the runs, and can by itself fail a check.", "Relaxed in a learned potential, the crystal itself gains a little by distorting, which may have lowered this surface energy by up to 0.10 J/m².", "Another cut of this face gives 2.14 J/m².", "The remaining notes are on the crystal's structure and ground state.", "The crystal's relaxation began in space group P4/mmm with 4 atoms in the primitive cell, and didn't keep that symmetry.", "Against the structure on which the magnetic orders were first compared, the lowest one's relaxation shifts atoms by up to 0.12 Å."]}, "run_times": {"this_property": ["The learned potential PET-OMat, first guess at the structure, which DFT may not use (16 atoms): 10 s on 4 vCPUs (AMD EPYC).", "The learned potential PET-OMat, screening and relaxations of candidate slabs, 3 runs (at most 96 atoms): from 49 s (1 face) to 5.2 min (12 faces) on 16 vCPUs (AMD EPYC), summing to 7.0 min.", "r²SCAN relaxation in a fixed cell, 6 runs (spin-polarised, cell with vacuum): from 65 s (32 atoms, 52 k-points, 6 steps) to 6.0 min (48 atoms, 39 k-points, 9 steps) on 16 vCPUs, summing to 21 min.", "r²SCAN single point, 9 runs (spin-polarised): from 34 s (16 atoms, 1,045 k-points) to 2.8 min (48 atoms, 76 k-points, cell with vacuum) on 16 vCPUs, summing to 13 min.", "r²SCAN relaxation in a fixed cell (16 atoms, 78 k-points, spin-polarised, cell with vacuum, 5 steps): 9.3 min on 16 vCPUs (Intel Xeon).", "Together these used 13 vCPU-hours.", "These runs were for 6 cuts of its faces together."]}}